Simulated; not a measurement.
{"formula": "Mo2Mn6P3", "space_group": "Pmmn", "property": "electric field gradients and quadrupole couplings", "method": {"name": "r²SCAN", "program": "dft", "known_error": "In our tests on 74 crystals, none a known magnet or with a U, 83 quadrupole couplings lay typically 10% from the measured ones, but small ones can be far off, and in four salts with nearly degenerate d orbitals Fe's Mössbauer splittings were mostly 1.6 to 3 times too large."}, "notes": ["The gradients are for atoms at rest. Vzz is the tensor's principal value of largest size. A coupling is the size of eQVzz/h, for the isotope's tabulated quadrupole moment Q (Stone, IAEA, INDC(NDS)-0833, 2021). A site's number counts its element's sites in the structure's order.", "The gradients are those of the magnetic state, whose order, uneven filling of the orbitals or slight distortion can give a site a gradient or an asymmetry that the structure's symmetry forbids. Where it makes a site's atoms differ, the largest is given. An NQR line leaves out the hyperfine field of that order, which would split it.", "The remaining notes are on the crystal's structure and ground state.", "r²SCAN can give a metal moments that are too large, or that the real one lacks, and can choose the wrong order.", "r²SCAN's large moments on Mn made several metals' volumes over 5% too large in our tests."], "caution": "Some of these results are doubtful; see the notes after them.", "structure": {"origin_choice": 2, "cell": {"a": 3.437, "b": 13.306, "c": 6.135}, "sites": [["Mo", "4e", 0.25, 0.0782, 0.1116], ["Mn", "2a", 0.25, 0.25, 0.7324], ["Mn", "2b", 0.25, 0.75, 0.9357], ["Mn", "4e", 0.25, 0.0327, 0.6401], ["Mn", "4e", 0.25, 0.6503, 0.5499], ["P", "2a", 0.25, 0.25, 0.3104], ["P", "4e", 0.25, 0.6149, 0.1705]], "relaxed_in": "r²SCAN", "starting_structure": "a guess, made by putting other elements into another crystal's structure, and relaxing or resizing it with learned potentials"}, "values": {"sites": {"Mo": {"Vzz_1e21_V_per_m2": -2.83, "asymmetry": 0.72, "isotope": "95Mo", "quadrupole_coupling_size_MHz": 1.5, "highest_NQR_line_MHz": 0.417}, "Mn1": {"Vzz_1e21_V_per_m2": -2.49, "asymmetry": 0.66, "Vzz_axis": "along c (towards a neighbouring P)", "isotope": "55Mn", "quadrupole_coupling_size_MHz": 19.8, "highest_NQR_line_MHz": 5.55}, "Mn2": {"Vzz_1e21_V_per_m2": -3.07, "asymmetry": 0.44, "Vzz_axis": "along c", "isotope": "55Mn", "quadrupole_coupling_size_MHz": 24.5, "highest_NQR_line_MHz": 7.09}, "Mn3": {"Vzz_1e21_V_per_m2": -0.88, "asymmetry": 0.53, "Vzz_axis": "at 78° to its shortest bond (to P)", "isotope": "55Mn", "quadrupole_coupling_size_MHz": 6.99, "highest_NQR_line_MHz": 2.0}, "Mn4": {"Vzz_1e21_V_per_m2": 1.63, "asymmetry": 0.88, "Vzz_axis": "along a", "isotope": "55Mn", "quadrupole_coupling_size_MHz": 13.0, "highest_NQR_line_MHz": 3.52}, "P1": {"Vzz_1e21_V_per_m2": -2.05, "asymmetry": 0.0}, "P2": {"Vzz_1e21_V_per_m2": 1.92, "asymmetry": 0.55}}}, "ground_state": {"method": "r²SCAN", "program": "dft", "energy_above_hull_meV_per_atom": 33, "magnetic_order": "antiferromagnetic"}, "notes_on_the_results": {"notes": ["By Löwdin's projections, Mn1's d orbitals hold 5.80 electrons, and dxy + dx²−y² − (dxz + dyz)/2 − dz² is −0.11, with z along the axis of Vzz; Mn2's d orbitals hold 5.99 electrons, and dxy + dx²−y² − (dxz + dyz)/2 − dz² is −0.17, with z along the axis of Vzz; Mn4's d orbitals hold 5.87 electrons, and dxy + dx²−y² − (dxz + dyz)/2 − dz² is −0.02, with z along the axis of Vzz. These counts move charge from anions to cations, so they compare only between sites with like neighbours, and to about 0.03 electron. A positive imbalance makes Vzz more positive, but uneven p orbitals, which aren't counted, often outweigh it.", "At Mo, P1 and P2, a coarser mesh of k-points may change the gradient by up to a quarter, or by 0.04 × 10²¹ V/m² where it is small.", "Where the asymmetry is near 1, Vzz's sign and axis say little."]}, "run_times": {"this_property": ["r²SCAN single point with electric field gradients, 2 runs (22 atoms, spin-polarised): 2.5 min (324 k-points) and 4.7 min (672 k-points) on 16 vCPUs (Intel Xeon).", "r²SCAN single point (22 atoms, 360 k-points, spin-polarised): 3.6 min on 16 vCPUs (Intel Xeon).", "Together these used 2.9 vCPU-hours."]}}